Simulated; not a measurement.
{"formula": "TlCd(NO2)3", "space_group": "R3", "property": "point defect", "of": {"defect": "O vacancy", "site": ["O", "9b", 0.1119, 0.3764, 0.4265]}, "method": {"name": "HSE06 supercell at one k-point, with the atoms held where r²SCAN left them after a search in PBEsol, and corrected for its size", "program": "VASP 6.6.1, with our DFT code for the band gap and the permittivities, and pydefect 0.10.1 for the correction", "known_error": "Seven anion vacancies' levels were 0.5 eV from measured ones on average."}, "notes": ["Charges from +2 to −2 were calculated, in a supercell of 88 atoms whose images lie 10.7 Å apart. There, at one mean-value k-point, away from Γ, VASP relaxed eleven defect structures with PBEsol, and then, with r²SCAN, the best at each charge that the defect held. A relaxation stops, often at its first step in the second functional, once it is predicted to gain under 4 meV more in the first or 8 meV in the second, and that gain is counted. One that runs out of steps may have up to 50 meV left. The size correction (after Kumagai and Oba) uses a static permittivity of 10.5 to 10.8 by axis. Of two sites it is on the one that is lowest at a charge of +2, by 0.09 eV in PBEsol. Its other charges were started only there, and on another site its levels may differ.", "Each charge's spin was chosen at a k-point that splits degenerate levels, and in PBEsol unless another came close there, so a higher one may be the true one.", "The remaining notes are on the crystal's structure and ground state.", "The gap of an oxide of Zn, Cd, In or tetravalent Sn in r²SCAN is often half the real one.", "With spin–orbit coupling a gap in r²SCAN is usually too narrow, so it needn't be nearer the real one than the gap without."], "caution": "Some of these results are doubtful; see the notes after them.", "values": {"host_band_gap_eV": 3.85, "stable_charges": [1, 0, -1], "transition_levels": [{"charges": "+1/0", "above_valence_band_eV": 1.76, "below_conduction_band_eV": 2.1}, {"charges": "0/-1", "above_valence_band_eV": 3.49, "below_conduction_band_eV": 0.37}]}, "structure": {"cell": {"a": 7.615, "c": 9.151}, "sites": [["Tl", "3a", 0, 0, 0], ["Cd", "3a", 0, 0, 0.4758], ["N", "9b", 0.1699, 0.7814, 0.32], ["O", "9b", 0.0013, 0.7671, 0.2945], ["O", "9b", 0.1119, 0.3764, 0.4265]], "relaxed_in": "r²SCAN", "starting_structure": "a calculated one from the Materials Project"}, "ground_state": {"method": "r²SCAN", "program": "our DFT code", "energy_above_hull_meV_per_atom": 106, "magnetic_order": "none"}, "notes_on_the_results": {"notes": ["VASP then ran HSE06 on five of the defect's structures and on the perfect cell, with the atoms held. Those are the states that were stable in r²SCAN or might become so, and the hybrid hasn't tested any other charge. The valence-band top is the perfect cell's highest level, moved by r²SCAN's step from its k-point to the true top, and the gap of 3.9 eV is HSE06's by our DFT code. These values leave out spin–orbit coupling, which narrows the ground state's gap by 0.14 eV.", "As the Fermi level rises through the gap, the defect's charge goes from +1 to 0, then −1. (+1/0) lies 1.76 eV above the valence-band top and 2.10 eV below the conduction-band bottom. (0/−1) lies 3.49 eV above the valence-band top and 0.37 eV below the conduction-band bottom.", "Counting from the valence-band top, the study from r²SCAN's energies, in the same gap, has (+2/+1) at 0.11 eV; (+1/0) at 1.68 eV; (0/−1) at 3.21 eV.", "At a charge of +1, with one unpaired electron and 92% of the atoms' spin on one N and one O, its nearest N (at first 1.24 Å away) moves about 0.05 Å inwards. At a charge of 0, with two unpaired electrons and 92% of the atoms' spin on one N and one O, its nearest N (at first 1.24 Å away) moves about 0.3 Å inwards. At a charge of −1, with one unpaired electron and 83% of the atoms' spin on two N and one O, its nearest N (at first 1.24 Å away) moves about 0.2 Å inwards.", "At a charge of +2, HSE06 leaves a force of 2.3 eV/Å, net of any in the perfect cell, on an atom of a localised state that misses being stable by 0.33 eV, so that state might gain up to some tenths of an eV by relaxing.", "In the study in r²SCAN, the last electron at a charge of −1 is bound hardly more deeply, if at all, than one that traps itself in the perfect crystal, which gains 1.03 eV with its self-interaction avoided. So it may belong or pass to the host, and that charge may not be stable. In such a compound of Tl, HSE06's gap may be too wide as well as too narrow, and the levels' depths err with it.", "The remaining notes are on the crystal's structure and ground state.", "Learned potentials relaxed some other structures of this formula and put them higher, and DFT didn't calculate them, so one may still be lower."]}, "run_times": {"this_property": ["Our DFT code, r²SCAN single point (11 atoms, 250 k-points): 20 s on 4 vCPUs (Intel Xeon).", "Our DFT code, HSE06 single point with band energies (11 atoms, 54 k-points, bands at 2 k-points): 25 s on 16 vCPUs (AMD EPYC).", "Our DFT code, r²SCAN single point with band energies (11 atoms, 128 k-points, bands at 4 k-points): 13 s on 4 vCPUs (Intel Xeon).", "Our DFT code, r²SCAN DFPT Γ-point phonons, permittivity and Born charges with their ground state (11 atoms, 108 k-points, further k-points of its own for the field's response): 20 s on 16 vCPUs (AMD EPYC).", "pydefect, finite-size charge corrections, 17 runs: 2 to 3 s each on 4 vCPUs (AMD EPYC), summing to 45 s.", "Its runs, timed or not, include those on the perfect crystal, and the semilocal search for the defect's structures."]}}